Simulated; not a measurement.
{"formula": "C14H8Br2N2O2Re", "space_group": "P-1", "property": "Bader charges", "method": {"name": "r²SCAN+rVV10, with Bader's analysis of the density", "program": "our DFT code", "known_error": "In our tests on over 100 crystals, our DFT code's and VASP's mean charges of an element differed by 0.01 e in the median, and by about 0.3 e at most, in perchlorates, where our DFT code's match a calculation with all the electrons."}, "notes": ["Sites are numbered by element in the order of the structure's list, and are given only where an element's atoms differ by 0.05 e or more.", "A Bader charge is not an oxidation state: in a salt it's usually smaller, and in an alloy it also counts how the atoms share the space.", "Our own script averages the atoms' charges, and gives any maximum of the density on a bond between two like atoms of a non-metal or metalloid to those atoms.", "The values leave out spin–orbit coupling.", "The remaining notes are on the crystal's structure and ground state.", "Without a U, the gap in r²SCAN+rVV10 of a compound with moments on an open d shell can be several times too narrow.", "The magnetic orders were compared without spin–orbit coupling, which is strong on Re, and can change which is lowest.", "r²SCAN+rVV10 can choose the wrong magnetic order, or give one to a crystal that really has none."], "caution": "The crystal's structure or ground state is in some doubt; see the notes after the results.", "values": {"mean_charges_e": {"N": -1.34, "H": 0.1, "Re": 1.53, "C": 0.27, "O": -1.21, "Br": -0.5}, "charges_of_unlike_sites_e": {"H1": 0.1, "H2": 0.12, "H3": 0.07, "H4": 0.12, "H5": 0.11, "H6": 0.11, "H7": 0.11, "H8": 0.07, "C1": 0.01, "C2": -0.02, "C3": 0.54, "C4": 0.5, "C5": 0.9, "C6": -0.02, "C7": -0.01, "C8": -0.01, "C9": 0.5, "C10": 0.02, "C11": -0.01, "C12": 0.84, "C13": 0.54, "C14": -0.02}, "mean_basin_volumes_Å3": {"N": 12.0, "H": 6.4, "Re": 14.2, "C": 10.3, "O": 20.0, "Br": 37.3}}, "structure": {"cell": {"a": 6.621, "b": 9.219, "c": 12.529, "alpha": 109.37, "beta": 99.72, "gamma": 92.34}, "sites": [["N", "2i", 0.062, 0.0734, 0.3148], ["N", "2i", 0.3741, 0.041, 0.2034], ["H", "2i", 0.0671, 0.4552, 0.8135], ["H", "2i", 0.1129, 0.7896, 0.5784], ["H", "2i", 0.2134, 0.5148, 0.0787], ["H", "2i", 0.2579, 0.2792, 0.6699], ["H", "2i", 0.2811, 0.1164, 0.9572], ["H", "2i", 0.3176, 0.0091, 0.5615], ["H", "2i", 0.3816, 0.8651, 0.8437], ["H", "2i", 0.4852, 0.3602, 0.9743], ["Re", "2i", 0.2561, 0.2534, 0.2926], ["C", "2i", 0.0157, 0.2051, 0.7423], ["C", "2i", 0.0271, 0.6456, 0.1896], ["C", "2i", 0.086, 0.9075, 0.6233], ["C", "2i", 0.0999, 0.9266, 0.2578], ["C", "2i", 0.1268, 0.4348, 0.3649], ["C", "2i", 0.1687, 0.1811, 0.6747], ["C", "2i", 0.1833, 0.6292, 0.13], ["C", "2i", 0.2018, 0.0321, 0.6148], ["C", "2i", 0.2651, 0.9092, 0.1972], ["C", "2i", 0.3101, 0.7605, 0.134], ["C", "2i", 0.4117, 0.1143, 0.915], ["C", "2i", 0.4406, 0.3905, 0.2615], ["C", "2i", 0.4674, 0.9716, 0.8509], ["C", "2i", 0.4763, 0.7518, 0.0765], ["O", "2i", 0.0437, 0.5419, 0.4032], ["O", "2i", 0.4463, 0.5322, 0.7633], ["Br", "2i", 0.0015, 0.2102, 0.1064], ["Br", "2i", 0.4735, 0.2674, 0.4812]], "relaxed_in": "r²SCAN+rVV10", "starting_structure": "a measured one from the Crystallography Open Database"}, "ground_state": {"method": "r²SCAN+rVV10", "program": "our DFT code", "energy_above_hull_meV_per_atom": 247, "magnetic_order": "antiferromagnetic", "kind_of_order_is_decided_in_this_method": false}, "notes_on_the_results": {"notes": ["The remaining notes are on the crystal's structure and ground state.", "The magnetic order is undecided, since the lowest states are too close to rank with confidence.", "The gap depends on the order: in r²SCAN+rVV10 and on the same k-points, another state, with a net moment of 1.0 μB per formula unit, has a gap that is 0.13 eV narrower."]}, "run_times": {"this_property": ["Our DFT code, r²SCAN+rVV10 single point with Bader charges (58 atoms, 60 k-points, spin-polarised): 6.5 min on 16 vCPUs (Intel Xeon)."]}}